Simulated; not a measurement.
{"fragment": "CH3CCHC", "formula": "C4H4", "face": "NiSi(010)", "about": "Part of a network of reactions for the thermal atomic layer deposition of NiSi on itself. The slab was cut from the crystal at rev-vdW-DF2's lattice (a = 5.156, b = 3.364, c = 5.600 Å), and is 6.7 Å thick, with its lowest 40% of atoms held and Ni and Si outermost. In rev-vdW-DF2 its surface energy is 16% above that of the lowest face that was tried, (111), at chemical potentials midway between those of the film's equilibria with its two neighbouring solids. In rev-vdW-DF2's tests of this slab with Cl, CO and an adatom, a finer k-mesh than the energies' moved an energy of adsorption by up to 0.01 eV (0.9%), a wider cell (where the site was the same) by 0.05 eV (3.9%), and more held layers by 0.03 eV (2.3%), where the percentages are of those energies' mean size. Large adsorbates in the wide cell also shift the top atoms sideways, by up to 0.5 Å, which those tests don't cover. ", "method": "Plane-wave PAW DFT. rev-vdW-DF2 made the structures and vibrations, from starts that learned potentials proposed, and r²SCAN+rVV10, optB88-vdW and RPBE are single points on those structures. optB88-vdW is close kin to rev-vdW-DF2, so their agreement shows little, and RPBE has no dispersion, so it binds large fragments too weakly. A star marks what is adsorbed. Each fragment is alone in its cell on a clean face, where a film that grows is crowded and rough. Energies are electronic, with no zero-point energy unless they say so. The slab is Ni40Si40, with its lowest 32 atoms held, in a cell of 1.16 nm² by 22.5 Å, with a dipole correction. Its k-mesh is 2×2 shifted for structures and 3×3 shifted for energies, which are extrapolated from a Gaussian smearing of 0.2 eV. Each energy had a search for lower electronic states. rev-vdW-DF2's also tested for a magnet, and the other methods have spin only where it found one. Free molecules and solids were relaxed in rev-vdW-DF2 too, in cells and meshes of their own, and each method has one cutoff for them and the slab. Atoms count as bonded within 1.22 times the sum of their covalent radii plus 0.1 Å, and hollows of different stacking aren't told apart. Wavenumbers are with the slab held still, so by the reduced mass the stretch of a bond to one of its atoms is too low, by up to about half where that atom is much the lighter.", "search": "The learned potential PET-MAD relaxed 112 starts, which were made by docking it at random sites. It then tried 64 changes to the lowest. Another learned potential relaxed 144 more starts. DFT relaxed 2 of the proposed structures.", "known_errors": ["Against 9 binding energies of H, O and small molecules on Ru, Rh and Ir, derived from measurements, the mean absolute error was 0.33 eV (29% of the mean size) in rev-vdW-DF2, 0.49 (43%) in r²SCAN+rVV10, 0.33 (29%) in optB88-vdW and 0.29 (25%) in RPBE. In rev-vdW-DF2, all of them were too strong. RPBE's error is mostly that of NH₃ and two alkanes, which it binds too weakly or not at all. In rev-vdW-DF2, 7 differences between them of over 0.2 eV (0.61 on average) were 25% off, and 100% had the right sign. So rev-vdW-DF2 missed our pass mark (0.2 eV and 25%, with differences under 50% off and 85% right in sign). Trends between faces are barely tested. No measured case had a halogen, a precursor or a large ligand, or was on Mo or a compound.", "A random 75 early fragments were searched again, about three times as hard and from another seed. In rev-vdW-DF2 that found a state over 0.1 eV lower (3% of a mean formation energy) in 6 of them, by at most 0.8 eV. The larger ones among them had had about 50 to 65 starts on PET-MAD, where later ones have 112."], "first_starts_that_became_something_else_on_PET-MAD": {"cyclo[C(CH3)CCH]*": 5, "CH3C(C)CH*": 1}, "formation_energy_eV": {"reaction": "4 CH4(g) → CH3CCHC* + 6 H2(g)", "rev-vdW-DF2": 3.53, "r²SCAN+rVV10": 3.82, "optB88-vdW": 3.53, "RPBE": 4.84, "range": "1.31 eV, 33% of their mean size (0.29 eV without RPBE)", "signs": "agree"}, "in_rev-vdW-DF2": {"bonded": "C to 1 Ni and 2 Si; C to 1 Ni; C to 1 Ni and 1 Si", "bonds_to_the_slab_Å": {"C1–Si(s)": [1.9, 1.9], "C1–Ni(s)": [2.18], "C2–Ni(s)": [2.1], "C4–Si(s)": [1.88], "C4–Ni(s)": [2.16]}, "own_bonds_Å": {"C1–C2": 1.44, "C2–H3": 1.1, "C2–C4": 1.46, "C4–C5": 1.51, "C5–H6": 1.1, "C5–H7": 1.1, "C5–H8": 1.1}, "bader_charge_e": -2.15, "bader_charges_e": {"C1": -1.4, "C2": -0.1, "H3": 0.05, "C4": -0.76, "C5": 0.02, "H6": 0.02, "H7": 0.01, "H8": 0.01}, "work_function_eV": {"clean": 5.01, "with_it": 4.54}, "d_band_centre_of_the_bonded_atoms_when_clean_eV": -1.77, "largest_move_of_a_slab_atom_Å": 0.2, "wavenumbers_cm-1": "116 178 197 287 309 357 440 472 553 692 792 929 976 1060 1146 1187 1314 1348 1419 1422 2901 2950 2961 2996", "poses_and_their_eV_above_it_on_the_structures_mesh": [["C to 1 Ni and 2 Si; C to 1 Ni; C to 1 Ni and 1 Si", 0.0], ["C to 1 Ni and 2 Si; C to 1 Ni; C to 2 Si", 0.63]], "structure_Å": "C1 0.00 0.00 0.81; C2 0.93 0.81 1.55; H3 1.47 0.33 2.38; C4 1.10 2.26 1.47; C5 1.66 2.91 2.72; H6 0.91 2.88 3.53; H7 1.95 3.96 2.55; H8 2.55 2.37 3.09; Si(s) 0.43 -1.73 0.17; Si(s) -1.49 0.79 -0.05; Ni(s) 1.98 0.02 -0.09; Si(s) 0.48 3.34 0.06; Ni(s) 2.65 2.46 -0.02"}, "run_times": ["a search for a fragment's poses with the learned potential PET-MAD (88 atoms): 896 s on 16 vCPUs (Intel Xeon).", "relaxations with a learned potential, and not DFT (88 atoms): 43 s on one shared H100.", "rev-vdW-DF2 relaxation of a slab, 3 runs (80 to 88 atoms): 40 to 273 s each on 16 vCPUs (Intel Xeon).", "rev-vdW-DF2 single point on a slab, with a search for lower electronic states, 3 runs (80 to 88 atoms): 25 to 418 s each on 16 vCPUs (AMD EPYC, Intel Xeon).", "r²SCAN+rVV10 single point on a slab, with a search for lower electronic states, 2 runs (80 to 88 atoms): 139 to 243 s each on 16 vCPUs (AMD EPYC, Intel Xeon).", "optB88-vdW single point on a slab, with a search for lower electronic states, 2 runs (80 to 88 atoms): 48 to 113 s each on 16 vCPUs (Intel Xeon).", "RPBE single point on a slab, with a search for lower electronic states, 2 runs (80 to 88 atoms): 28 to 52 s each on 16 vCPUs (AMD EPYC).", "rev-vdW-DF2 force constants of an adsorbate by finite differences in the DFT code, 2 runs (88 atoms): 397 to 522 s each on 16 vCPUs (AMD EPYC, Intel Xeon)."]}